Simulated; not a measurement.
{"film": "Mo", "face": "Mo(321)", "precursor": "MoCp(CO)2(NO)", "co_reactants": ["HCOOH"], "abbreviations": {"CpH": "cyclopentadiene, C5H6", "Cp": "cyclopentadienyl, C5H5"}, "about": "A calculated cycle of thermal atomic layer deposition (ALD), in growth on one face of the film itself, so it says nothing of nucleation on another material. Its values are calculated, and use a measurement only where they say so. The precursor and the process may never have been tried, and volatility wasn't calculated. * marks an adsorbed species, (g) a gas and (s) a solid. Formulas show which atoms are joined, and no multiple bonds.", "caveat": "In rev-vdW-DF2's tests of this slab with Cl, CO and an adatom, a finer k-mesh than the energies' moved an energy of adsorption by up to 0.02 eV (0.9%), a wider cell (where the site was the same) by 0.010 eV (0.5%), and more held layers by 0.007 eV (0.4%), where the percentages are of those energies' mean size.", "series": ["Thermal ALD on Mo(321) with HCOOH, in which the metal's precursor changes", "Thermal ALD on Mo(321) from MoCp(CO)2(NO), in which the co-reactant changes", "Thermal ALD from MoCp(CO)2(NO) and HCOOH, in which the film or its face changes"], "conditions": "MoCp(CO)2(NO) at 10 Pa for 2 s, then HCOOH at 100 Pa for 10 s, each followed by 5 s in vacuum.", "method": {"slab": "The slab was cut from the crystal at rev-vdW-DF2's lattice (a = 3.149 Å), and is 8.2 Å thick, with its lowest 45% of atoms held. It has narrow (110) terraces, between close-packed steps.", "dft": "Plane-wave PAW DFT in our DFT code. Each adsorbed fragment and each step was calculated alone on a slab about 11 to 14 Å wide. Learned potentials proposed poses and paths, and rev-vdW-DF2 gave the structures and the adsorbates' harmonic vibrations. r²SCAN+rVV10, optB88-vdW and RPBE are single points on those. optB88-vdW is close kin to rev-vdW-DF2, so their agreement shows little. RPBE has no dispersion, and can leave a molecule unbound on those structures, which acts as a false barrier to its landing, so its kinetics means little for bulky precursors.", "network": "The steps were listed by rule: the loss of each ligand, the scissions of small fragments, chosen transfers of H and of ligands, and the ways to volatile products. A step outside that list may be faster. A metal complex or silane that any of our cycles doses is taken only in the pose in which it lands, even where a step makes it on the face. Some have a form that is lower by 0.2 to about 2 eV, so such a step can be far too slow. A larger ligand breaks down only by the one or two routes that a rough search with the learned potential PET-MAD found easiest, and takes H in one order. That choice matters: for one Ru precursor, adding other cycles' carbon fragments cut the growth 7 to 600 times, and the precursor's own deposition thousands of times.", "rates": "Harmonic transition-state theory, on the adsorbates' own modes less a saddle's lowest, with those under 50 cm⁻¹ raised to that, and ideal gases with their full entropy. There's no tunnelling, and equivalent paths count once. Diffusion and a molecule's landing in its adsorbed state are assumed to have no barrier. An atom joins or leaves a solid, with no barrier, as a bare adatom. On a flat face a lone one usually lies well above the solid, so the last ligand may leave more easily at a real step or island. A metal atom can also do so with one of the face's O, as at a kink, and in a further run with one halogen. Either can give etching, which may or may not be real. Where DFT's layers of a compound film's own elements, or of Al or Zn, gather into islands, atoms also pass straight between those and the solids, which can speed etching as well as growth, though a step's values are a lone adatom's. Other atoms first have to leave theirs.", "simulation": "Our own mean-field rate equations, with 15 sites a nm² and nothing fitted to measurements, ran from the clean face for up to 100 cycles. Residues can go on building up for thousands, so even a growth that isn't marked as still changing may later fall, or stop. By-products never return, one with a metal, Si or B but no C or H leaves no faster than its vapour pressure in that functional allows (where it isn't also a reactant, and the calculated solids and 100 Pa of O2 can make it up; RPBE's is often many powers of ten above the others', and can give false etching), and the face keeps its structure. In a cycle, residues stay on top and block the face, and a solid that their chemical potentials favour is only noted. The precursor was also run by itself, on the steps that all its cycles on this face share, and once more with its metal's carbides, nitrides, oxides and phosphides free to grow and one atomic layer of the film within reach. Any carbon of its own can also become graphite, with no barrier, in a third such run, and in no other. In those three its own O, and its N except on a nitride, are crowded as its other fragments are. No other solid has a surface of its own, so the model can miss the growth of an oxide that ends a real window. The cycles ended sooner only where they repeated exactly, or were very slow to integrate. Any others are marked as still changing if their deposit varied by over 5% plus 0.005 atoms a nm² in the last 30, unless they swing. A swing's mean can depend on the time steps. Bare foreign adatoms that are under 1e-20 a site name no solid, unless the face also holds islands of them, or bare carbon chains.", "crowding": "A fragment's binding weakens as in DFT's layers of it, or of one with the same two or more atoms other than H, and steeply beyond the densest, which a small cell can make too sharp for a large ligand. Any other, and NH3, is raised by the layer's spreading pressure times its van der Waals footprint, and if it's volatile by at most its binding. Any attraction in DFT's layers is left out, unless single atoms gather into islands. A gas with a calculated vapour pressure counts as volatile above 1e-4 Pa, a sharp switch that can itself start or stop the growth. Only this cycle's own layers lend their curves, so another cycle on this face may crowd the same fragment differently. A molecule that may lie on top of the layer takes almost no room, so one that evaporates slowly can pile up past a layer. A metal complex's saddle is raised as its reactants are, and any other by the mean of its two sides. There are no hydrogen bonds between unlike species, so NH3 and H2O are hindered too much. In 5678 of our rev-vdW-DF2 calculations of a fragment or a saddle in a layer of another, made after this rule was chosen, the mean rise was 0.52 eV, and 0.80 eV by this rule, whose mean error was 0.50 eV (77% of the rises' mean size). 40% of those layers were of O, CO, Cl or F, and 75% on pure metals. A full layer can jam, since a step's products need their whole size in it, which can give a false lack of growth. Growth can be very sensitive to those sizes: making one residue 7% smaller cut one cycle's a hundredfold, and giving fragments that differ only in H their own sizes, in place of one, moved some onsets by over 200 K, in several functionals alike. The model also assumes that H crowds only H, that bare metal atoms crowd only each other, that a co-reactant's own O, N, halogen, Si, B, Al or Zn species crowd only each other (but for O beside a halide or oxide precursor), and that all the rest crowd each other. In DFT's layers those groups do crowd each other. The assumption stands in for a real layer's defects and for reactions on top of it, so the groups' amounts can add up to more than a real face holds. One further run has a single group. Where a layer was calculated in two cells, and its lone fragment binds more strongly in the wider one than in the narrower, that gain is left out, as is any smaller repulsion."}, "checks_against_measurements": ["This model missed our pass mark against published processes (70% of each outcome right, and temperatures within 50 K, better than guessing their median and 75% in order). So did an earlier version, whose cases guided its changes. It ran at its own doses, on flat faces, and is fitted to no case, but wasn't built blind to any. Growth counted, self-limited or not, at any temperature that the paper tried, unless one foreign solid stayed favoured. The figures are rev-vdW-DF2's. Its new cases are too few for a pass. Of 6 processes that grew the metal, it grew it in 3, but all of those are just old cases with one more dose. In 6 that grew an oxide or a nitride, it grew no metal, but nothing else either. For 7 precursors, its temperatures of decomposition were a mean 219 K from the published ones (42% of the absolute temperature; +162 K with its sign), or 120 K (23%; +40 K) if their carbon can become graphite, against 85 K for guessing their median. Many of the published ones are only upper bounds, and one is disputed. On the old cases, which are no test of the changes, it grew the metal in 19 of the 24 that did (RPBE in 4, and rev-vdW-DF2 in 2 if every adsorbate crowds every other), and wrongly in 3 of the 11 that didn't. It was off by 78 K (16%; +58 K) in 18 lowest reported temperatures of growth, against 47 K for guessing, and by 267 K (50%; +255 K) in 8 of decomposition, or 126 K (24%; +37 K) with graphite, against 86 K. Temperatures outside 50 to 650 °C count as those ends, and without graphite 9 of the 15 precursors didn't decompose below 650 °C. Most of the processes that grew the metal burn the ligands of Ru, Rh or Ir, and none confirms the model's growth from a chloride, or of a silicide or an aluminide.", "Against the tabulated enthalpies of 26 whole reactions of 12 precursors (halides, carbonyls and RuO₄), for each molecule of precursor, the mean absolute error was 1.57 eV (47% of the mean size) in rev-vdW-DF2, 1.59 (47%) in r²SCAN+rVV10, 1.94 (57%) in optB88-vdW and 1.76 (52%) in RPBE. Every one was too far uphill in every method, so the methods' spread doesn't show this error. VASP repeated three of them in all but RPBE, and was a further 0.05 to 0.36 eV uphill (2% to 13% of the error). In rev-vdW-DF2, 93 differences between them of over 0.3 eV (5.1 on average) were 15% off, and 95% had the right sign. So rev-vdW-DF2 missed our pass mark (0.5 eV and 15%). For 3 that burn two precursors' ligands, the mean absolute error was 5.53 eV (8.9% of the mean size) in rev-vdW-DF2, 4.46 (7.1%) in r²SCAN+rVV10, 5.67 (9.1%) in optB88-vdW and 4.88 (7.8%) in RPBE. So rev-vdW-DF2 missed our pass mark (the same).", "Against 15 barriers of small molecules on Ru, Rh, Ir and NiAl, derived from measurements (three are those of functionals that match molecular beams, one of them RPBE), the mean absolute error was 0.41 eV (46% of the mean size) in rev-vdW-DF2, 0.50 (55%) in r²SCAN+rVV10, 0.35 (39%) in optB88-vdW and 0.16 (18%) in RPBE. On average rev-vdW-DF2 put the 7 from the gas 0.56 eV (77%) too low, the 5 splittings on the surface 0.29 eV (31%) too low and the 3 recombinations 0.28 eV (22%) too high. In rev-vdW-DF2, 29 differences between them of over 0.2 eV (0.87 on average) were 58% off, and 86% had the right sign. So rev-vdW-DF2 missed our pass mark (0.2 eV and 25%, with differences under 50% off and 85% right in sign). RPBE met it. Trends between faces are barely tested. No measured case had a halogen, a precursor or a large ligand, or was on Mo or a silicide.", "Against 9 binding energies of H, O and small molecules on Ru, Rh and Ir, derived from measurements, the mean absolute error was 0.33 eV (29% of the mean size) in rev-vdW-DF2, 0.49 (43%) in r²SCAN+rVV10, 0.33 (29%) in optB88-vdW and 0.29 (25%) in RPBE. In rev-vdW-DF2, all of them were too strong. RPBE's error is mostly that of NH₃ and two alkanes, which it binds too weakly or not at all. In rev-vdW-DF2, 7 differences between them of over 0.2 eV (0.61 on average) were 25% off, and 100% had the right sign. So rev-vdW-DF2 missed our pass mark (0.2 eV and 25%, with differences under 50% off and 85% right in sign). Trends between faces are barely tested. No measured case had a halogen, a precursor or a large ligand, or was on Mo or a compound."], "this_network": {"fragments": 71, "steps": {"with a saddle": 106, "with no saddle on their lowest proposed path": 3, "with an estimated top": 3}, "layers": 19}, "how_steps_are_given": "Each functional's list is the reaction energy and the barrier (electronic, in eV), and log10 of the rate constant per second at 200, 300 and 400 °C. All are for the bare face, and count from reactants that lie apart, so crowding changes them. A rate is the constant times each reactant's coverage, and a landing's is for one site at its dose's pressure. The bonds and the prefactor are rev-vdW-DF2's, and the prefactor goes with the electronic barrier at 300 °C. The lists of fastest steps rank only scissions, chosen transfers and desorption, and not additions or most other reverse steps, which may be faster.", "cycle": {"simulation": "rev-vdW-DF2's at 400 °C", "outcome": "self-limited growth, with solid C favoured", "its last cycle's balance for each Mo atom, to two figures, without traces but with side reactions, which an endless supply of gas can make huge": "MoCp(CO)2(NO)(g) + 22 HCOOH(g) → Mo(s) + 19 CO2(g) + 0.55 HCN(g) + 9.9 CO(g) + 25 H2(g) + 0.22 N2(g)", "route": "One closed route along that cycle's net flows, for one unit of Mo. Others run beside it, so its net reaction needn't be the balance.", "net": {"reaction": "MoCp(CO)2(NO)(g) + 3 HCOOH(g) → Mo(s) + HCN(g) + 9 CO(g) + 5 H2(g)", "electronic energy, and free energy at 200, 300 and 400 °C with each gas at 1 bar, in eV": {"rev-vdW-DF2": [10.3, 1.3, -0.26, -1.82], "r²SCAN+rVV10": [11.02, 2.02, 0.47, -1.09], "optB88-vdW": [9.64, 0.65, -0.91, -2.47], "RPBE": [8.77, -0.23, -1.79, -3.35]}, "agreement": "The functionals disagree on the sign at 300 °C, where they differ by up to 2.26 eV, or 264% of its mean size.", "by_other_methods": {"about": "Enthalpy at 298 K, partly from measurement. The gases and the solid's free atoms are in each method, in Gaussians, with rev-vdW-DF2's vibrations. The atoms condense by their elements' measured enthalpies of sublimation (CRC Handbook, 2000), and a compound forms from its elements in rev-vdW-DF2. It has no spin–orbit coupling, whose lowering of a heavy atom would put deposition further downhill. No rate or simulation uses it. Against the tabulated enthalpies of 12 reductions of gaseous halides and oxides by H₂, the mean absolute error was 0.46 eV (20% of the mean size) in ωB97M-V, 0.55 (23%) in ωB97M(2) and 0.35 (15%) in CCSD(T). So ωB97M-V missed our pass mark (0.5 eV and 15%). On the 26 reactions by which the slabs' methods were checked, the mean absolute error was 0.72 eV (21% of the mean size) in ωB97M-V, 0.85 (25%) in ωB97M(2) and 0.32 (9.4%) in CCSD(T). On the 3 that burn ligands, the mean absolute error was 1.68 eV (2.7% of the mean size) in ωB97M-V, 1.68 (2.7%) in ωB97M(2) and 0.32 (2.1%) in CCSD(T) (on the 1 that gave a value). No scored case had Rh or Ir.", "enthalpy_at_25_°C_eV": {"CCSD(T)": 4.8, "ωB97M-V": 4.69, "ωB97M(2)": 5.54}}}, "doses": [{"dose": "MoCp(CO)2(NO)", "sum": "MoCp(CO)2(NO)(g) → Mo(s) + HCN(g) + 2 CO(g) + 2 H2(g) + 2 C2* + O*", "steps": [{"step": "MoCp(CO)2(NO)(g) → MoCp(CO)2(NO)*", "rev-vdW-DF2": [-6.31, 0.0, 3.7, 3.7, 3.6], "r²SCAN+rVV10": [-7.08, 0.0, 3.7, 3.7, 3.6], "optB88-vdW": [-6.07, 0.0, 3.7, 3.7, 3.6], "RPBE": [-3.28, 0.0, 3.7, 3.7, 3.6]}, {"step": "MoCp(CO)2(NO)* → MoCp(CO)(NO)* + CO*", "rev-vdW-DF2": [-0.23, 0.49, 8.0, 8.9, 9.5], "r²SCAN+rVV10": [-0.27, 0.58, 7.1, 8.1, 8.9], "optB88-vdW": [-0.18, 0.49, 8.0, 8.9, 9.6], "RPBE": [-0.33, 0.47, 8.2, 9.1, 9.7], "bonds_at_the_saddle": "Mo–C 2.65 Å", "log10_prefactor": 13.2}, {"step": "MoCp(CO)(NO)* → MoCp(CO)* + NO*", "rev-vdW-DF2": [-0.29, 0.48, 8.0, 8.9, 9.5], "r²SCAN+rVV10": [-0.33, 0.46, 8.2, 9.0, 9.6], "optB88-vdW": [-0.28, 0.46, 8.2, 9.0, 9.6], "RPBE": [-0.56, 0.34, 9.4, 10.1, 10.5], "bonds_at_the_saddle": "Mo–N 2.73 Å", "log10_prefactor": 13.1}, {"step": "MoCp(CO)* → Mo(Cp)* + CO*", "rev-vdW-DF2": [0.47, 0.77, 6.1, 7.2, 8.0], "r²SCAN+rVV10": [0.53, 0.83, 5.4, 6.6, 7.5], "optB88-vdW": [0.65, 0.95, 4.2, 5.6, 6.7], "RPBE": [0.91, 1.31, 0.3, 2.4, 3.9], "bonds_at_the_saddle": "Mo–C 2.83 Å", "log10_prefactor": 13.9}, {"step": "Mo(Cp)* → Mo(cyclo[CCHCHCHCH])* + H*", "rev-vdW-DF2": [-0.52, 0.48, 9.5, 10.2, 10.7], "r²SCAN+rVV10": [-0.58, 0.54, 8.8, 9.7, 10.2], "optB88-vdW": [-0.55, 0.51, 9.2, 9.9, 10.5], "RPBE": [-0.54, 0.54, 8.9, 9.7, 10.3], "bonds_at_the_saddle": "C–H 1.61 Å", "log10_prefactor": 14.4}, {"step": "Mo(cyclo[CCHCHCHCH])* → Mo* + cyclo[CCHCHCHCH]*", "rev-vdW-DF2": [0.09, 0.52, 6.5, 7.6, 8.4], "r²SCAN+rVV10": [0.08, 0.54, 6.3, 7.5, 8.3], "optB88-vdW": [-0.08, 0.36, 8.2, 9.0, 9.6], "RPBE": [-0.39, 0.11, 10.9, 11.3, 11.5], "bonds_at_the_saddle": "Mo–C 2.69 Å", "log10_prefactor": 12.2}, {"step": "cyclo[CCHCHCHCH]* → CHCHCHCHC*", "rev-vdW-DF2": [-0.5, 1.06, 3.4, 5.1, 6.3], "r²SCAN+rVV10": [-0.57, 1.11, 2.9, 4.7, 6.0], "optB88-vdW": [-0.32, 1.24, 1.4, 3.5, 4.9], "RPBE": [0.07, 1.59, -2.3, 0.4, 2.3], "bonds_at_the_saddle": "C–C 1.92 Å", "log10_prefactor": 14.4}, {"step": "CHCHCHCHC* → CHCHC* + C2H2*", "rev-vdW-DF2": [-0.55, 0.79, 5.2, 6.6, 7.6], "r²SCAN+rVV10": [-0.65, 0.81, 5.0, 6.4, 7.4], "optB88-vdW": [-0.61, 0.78, 5.3, 6.7, 7.6], "RPBE": [-0.88, 0.73, 5.9, 7.2, 8.1], "bonds_at_the_saddle": "C–C 1.94 Å", "log10_prefactor": 13.6}, {"step": "CHCHC* → CHC* + CH*", "rev-vdW-DF2": [-0.34, 0.89, 4.5, 6.1, 7.2], "r²SCAN+rVV10": [-0.42, 0.95, 3.9, 5.5, 6.7], "optB88-vdW": [-0.24, 1.05, 2.9, 4.7, 6.0], "RPBE": [-0.14, 1.14, 2.0, 3.9, 5.4], "bonds_at_the_saddle": "C–C 1.87 Å", "log10_prefactor": 13.9}, {"step": "C2H2* → CHC* + H*", "rev-vdW-DF2": [-0.31, 0.71, 7.3, 8.4, 9.2], "r²SCAN+rVV10": [-0.37, 0.75, 6.9, 8.1, 8.9], "optB88-vdW": [-0.28, 0.79, 6.4, 7.7, 8.6], "RPBE": [-0.19, 0.89, 5.4, 6.8, 7.9], "bonds_at_the_saddle": "C–H 1.55 Å", "log10_prefactor": 14.6}, {"step": "CHC* → C2* + H*", "times": "2", "rev-vdW-DF2": [-0.21, 0.73, 6.6, 7.7, 8.6], "r²SCAN+rVV10": [-0.31, 0.73, 6.5, 7.7, 8.5], "optB88-vdW": [-0.24, 0.76, 6.2, 7.4, 8.3], "RPBE": [-0.24, 0.77, 6.1, 7.3, 8.2], "bonds_at_the_saddle": "C–H 1.43 Å", "log10_prefactor": 14.1}, {"step": "NO* → N* + O*", "note": "Its lowest proposed path had no saddle. Any further barrier is the height of a pose on that path over the lowest one.", "rev-vdW-DF2": [-3.27, 0.0, 13.0, 13.1, 13.1], "r²SCAN+rVV10": [-3.51, 0.0, 13.0, 13.1, 13.1], "optB88-vdW": [-3.3, 0.0, 13.0, 13.1, 13.1], "RPBE": [-3.1, 0.0, 12.9, 12.9, 12.9], "log10_prefactor": 13.1}, {"step": "CO* → CO(g)", "times": "2", "rev-vdW-DF2": [2.23, 2.23, -7.3, -3.2, -0.4], "r²SCAN+rVV10": [2.42, 2.42, -9.3, -4.9, -1.8], "optB88-vdW": [2.12, 2.12, -6.1, -2.3, 0.4], "RPBE": [1.59, 1.59, -0.5, 2.4, 4.4], "log10_prefactor": 16.4}, {"step": "CH* → C* + H*", "rev-vdW-DF2": [-0.18, 0.76, 6.0, 7.2, 8.1], "r²SCAN+rVV10": [-0.26, 0.78, 5.8, 7.1, 8.0], "optB88-vdW": [-0.19, 0.8, 5.6, 6.9, 7.9], "RPBE": [-0.2, 0.76, 6.0, 7.2, 8.1], "bonds_at_the_saddle": "C–H 1.55 Å", "log10_prefactor": 13.9}, {"step": "C* + N* → CN*", "rev-vdW-DF2": [0.22, 1.32, -1.1, 1.4, 3.1], "r²SCAN+rVV10": [0.23, 1.45, -2.4, 0.3, 2.2], "optB88-vdW": [0.23, 1.33, -1.1, 1.4, 3.1], "RPBE": [0.24, 1.38, -1.7, 0.9, 2.7], "bonds_at_the_saddle": "C–N 2.05 Å", "log10_prefactor": 13.0}, {"step": "CN* + H* → HCN*", "rev-vdW-DF2": [0.42, 0.97, 2.9, 4.7, 5.9], "r²SCAN+rVV10": [0.51, 1.06, 1.9, 3.9, 5.2], "optB88-vdW": [0.43, 1.03, 2.2, 4.1, 5.4], "RPBE": [0.35, 1.03, 2.2, 4.1, 5.4], "bonds_at_the_saddle": "C–H 1.46 Å", "log10_prefactor": 13.2}, {"step": "HCN* → HCN(g)", "rev-vdW-DF2": [3.2, 3.2, -16.6, -10.7, -6.6], "r²SCAN+rVV10": [3.5, 3.5, -19.8, -13.4, -8.9], "optB88-vdW": [3.05, 3.05, -15.0, -9.4, -5.5], "RPBE": [2.45, 2.45, -8.6, -4.1, -1.0], "log10_prefactor": 17.4}, {"step": "2 H* → H2*", "times": "2", "rev-vdW-DF2": [1.09, 1.13, 1.6, 3.8, 5.3], "r²SCAN+rVV10": [1.22, 1.23, 0.1, 2.6, 4.3], "optB88-vdW": [1.1, 1.15, 1.4, 3.6, 5.1], "RPBE": [1.1, 1.13, 1.5, 3.7, 5.2], "bonds_at_the_saddle": "H–H 1.11 Å", "log10_prefactor": 13.7}, {"step": "H2* → H2(g)", "times": "2", "rev-vdW-DF2": [0.44, 0.44, 10.3, 11.0, 11.5], "r²SCAN+rVV10": [0.57, 0.57, 8.9, 9.9, 10.5], "optB88-vdW": [0.41, 0.41, 10.6, 11.3, 11.8], "RPBE": [0.27, 0.27, 12.1, 12.5, 12.8], "log10_prefactor": 14.9}, {"step": "Mo* → Mo(s)", "reaction_energy_eV": {"rev-vdW-DF2": -0.52, "r²SCAN+rVV10": -0.58, "optB88-vdW": -0.5, "RPBE": -0.5}}]}, {"dose": "HCOOH", "sum": "3 HCOOH(g) + 2 C2* + O* → 7 CO(g) + 3 H2(g)", "steps": [{"step": "HCOOH(g) → HCOOH*", "times": "3", "rev-vdW-DF2": [-1.76, 0.0, 5.1, 5.0, 5.0], "r²SCAN+rVV10": [-2.05, 0.0, 5.1, 5.0, 5.0], "optB88-vdW": [-1.76, 0.0, 5.1, 5.0, 5.0], "RPBE": [-1.07, 0.0, 5.1, 5.0, 5.0]}, {"step": "HCOOH* → COOH* + H*", "times": "3", "rev-vdW-DF2": [-0.6, 0.31, 10.7, 11.1, 11.4], "r²SCAN+rVV10": [-0.69, 0.3, 10.9, 11.2, 11.5], "optB88-vdW": [-0.58, 0.37, 10.1, 10.6, 10.9], "RPBE": [-0.54, 0.45, 9.2, 9.9, 10.3], "bonds_at_the_saddle": "C–H 1.41 Å", "log10_prefactor": 13.8}, {"step": "COOH* → CO* + OH*", "times": "3", "rev-vdW-DF2": [-1.65, 0.47, 8.5, 9.3, 9.9], "r²SCAN+rVV10": [-1.75, 0.5, 8.2, 9.1, 9.7], "optB88-vdW": [-1.66, 0.47, 8.6, 9.4, 9.9], "RPBE": [-1.54, 0.75, 5.5, 6.8, 7.8], "bonds_at_the_saddle": "C–O 1.64 Å", "log10_prefactor": 13.5}, {"step": "C2* → 2 C*", "times": "2", "rev-vdW-DF2": [0.3, 1.63, -3.6, -0.7, 1.4], "r²SCAN+rVV10": [0.34, 1.74, -4.8, -1.6, 0.6], "optB88-vdW": [0.32, 1.66, -3.9, -0.9, 1.2], "RPBE": [0.36, 1.64, -3.7, -0.7, 1.4], "bonds_at_the_saddle": "C–C 1.97 Å", "log10_prefactor": 13.6}, {"step": "OH* → H* + O*", "times": "3", "rev-vdW-DF2": [-0.78, 0.82, 5.7, 7.0, 7.9], "r²SCAN+rVV10": [-0.85, 0.89, 4.9, 6.3, 7.3], "optB88-vdW": [-0.78, 0.89, 5.0, 6.4, 7.3], "RPBE": [-0.66, 1.02, 3.6, 5.2, 6.3], "bonds_at_the_saddle": "O–H 1.29 Å", "log10_prefactor": 14.1}, {"step": "C* + O* → CO*", "times": "4", "rev-vdW-DF2": [1.35, 1.9, -6.9, -3.4, -0.9], "r²SCAN+rVV10": [1.5, 2.06, -8.6, -4.8, -2.1], "optB88-vdW": [1.36, 1.9, -6.9, -3.4, -0.9], "RPBE": [1.21, 1.83, -6.2, -2.8, -0.4], "bonds_at_the_saddle": "C–O 1.81 Å", "log10_prefactor": 13.3}, {"step": "CO* → CO(g)", "times": "7", "values": "as above"}, {"step": "2 H* → H2*", "times": "3", "values": "as above"}, {"step": "H2* → H2(g)", "times": "3", "values": "as above"}]}]}, "competing_reactions": {"fastest_steps_of_each_reactant_and_ligand": {"MoCp(CO)2(NO)*": [{"step": "MoCp(CO)2(NO)* → MoCp(CO)2* + NO*", "note": "Its top isn't a converged saddle, but is held where a learned potential's was.", "rev-vdW-DF2": [-0.19, 0.59, 8.1, 9.1, 9.9], "r²SCAN+rVV10": [-0.25, 0.64, 7.5, 8.6, 9.5], "optB88-vdW": [-0.11, 0.6, 7.9, 9.0, 9.8], "RPBE": [-0.42, 0.5, 9.0, 9.9, 10.5], "log10_prefactor": 14.3}, {"step": "MoCp(CO)2(NO)* → MoCp(CO)(NO)* + CO*", "values": "as above"}, {"step": "MoCp(CO)2(NO)* → Mo(cyclo[CCHCHCHCH])(CO)2(NO)* + H*", "rev-vdW-DF2": [-0.55, 1.18, 2.0, 3.9, 5.2], "r²SCAN+rVV10": [-0.69, 1.33, 0.4, 2.5, 4.1], "optB88-vdW": [-0.39, 1.32, 0.5, 2.6, 4.2], "RPBE": [-0.39, 1.38, -0.1, 2.1, 3.7], "bonds_at_the_saddle": "C–H 1.51 Å", "log10_prefactor": 14.2}, {"step": "MoCp(CO)2(NO)* → MoCp(CO)2(NO)(g)", "rev-vdW-DF2": [6.31, 6.31, -46.7, -34.9, -26.6], "r²SCAN+rVV10": [7.08, 7.08, -54.8, -41.6, -32.3], "optB88-vdW": [6.07, 6.07, -44.1, -32.7, -24.8], "RPBE": [3.28, 3.28, -14.4, -8.2, -3.9], "log10_prefactor": 20.6}], "HCOOH*": [{"step": "HCOOH* → HCO* + OH*", "rev-vdW-DF2": [-1.83, 0.24, 10.8, 11.1, 11.4], "r²SCAN+rVV10": [-1.98, 0.25, 10.7, 11.0, 11.3], "optB88-vdW": [-1.85, 0.22, 11.0, 11.3, 11.6], "RPBE": [-1.63, 0.52, 7.7, 8.6, 9.3], "bonds_at_the_saddle": "C–O 1.73 Å", "log10_prefactor": 13.2}, {"step": "HCOOH* → COOH* + H*", "values": "as above"}, {"step": "HCOOH* → CHOH* + O*", "rev-vdW-DF2": [-1.11, 0.4, 8.9, 9.5, 10.0], "r²SCAN+rVV10": [-1.12, 0.44, 8.4, 9.1, 9.7], "optB88-vdW": [-1.1, 0.39, 8.9, 9.6, 10.0], "RPBE": [-0.76, 0.89, 3.6, 5.2, 6.3], "bonds_at_the_saddle": "O–C 1.80 Å", "log10_prefactor": 13.0}, {"step": "HCOOH* → HCOOH(g)", "rev-vdW-DF2": [1.76, 1.76, -1.1, 2.1, 4.2], "r²SCAN+rVV10": [2.05, 2.05, -4.2, -0.5, 2.1], "optB88-vdW": [1.76, 1.76, -1.1, 2.1, 4.2], "RPBE": [1.07, 1.07, 6.3, 8.2, 9.5], "log10_prefactor": 17.5}], "(Cp)*": [{"step": "(Cp)* → cyclo[CCHCHCHCH]* + H*", "rev-vdW-DF2": [-0.28, 0.66, 6.9, 8.0, 8.7], "r²SCAN+rVV10": [-0.35, 0.7, 6.6, 7.7, 8.4], "optB88-vdW": [-0.29, 0.69, 6.7, 7.7, 8.5], "RPBE": [-0.28, 0.68, 6.7, 7.8, 8.6], "bonds_at_the_saddle": "C–H 1.63 Å", "log10_prefactor": 13.8}], "CO*": [{"step": "CO* → C* + O*", "rev-vdW-DF2": [-1.35, 0.55, 7.0, 7.9, 8.6], "r²SCAN+rVV10": [-1.5, 0.56, 6.8, 7.8, 8.5], "optB88-vdW": [-1.36, 0.54, 7.1, 8.0, 8.7], "RPBE": [-1.21, 0.62, 6.2, 7.3, 8.1], "bonds_at_the_saddle": "C–O 1.81 Å", "log10_prefactor": 12.8}, {"step": "CO* → CO(g)", "values": "as above"}], "NO*": [{"step": "NO* → N* + O*", "values": "as above"}, {"step": "NO* → NO(g)", "rev-vdW-DF2": [3.62, 3.62, -21.2, -14.6, -9.9], "r²SCAN+rVV10": [3.75, 3.75, -22.6, -15.7, -10.9], "optB88-vdW": [3.57, 3.57, -20.7, -14.1, -9.6], "RPBE": [2.92, 2.92, -13.7, -8.4, -4.7], "log10_prefactor": 17.3}]}, "the_precursor_alone": {"about": "One dose and purge of the precursor on the clean face at 400 °C, in rev-vdW-DF2's simulation.", "gases_given_off_less_taken_up_per_nm2": {"CO(g)": 8.9, "H2(g)": 7.2, "MoCp(CO)2(NO)(g)": -3.0, "N2(g)": 1.1, "HCN(g)": 0.86}, "left_on_each_nm2": {"C2*": 4.2, "C*": 3.1, "O*": 0.2}, "one_of_its_routes": "MoCp(CO)2(NO)(g) → Mo(s) + 3 CO(g) + 5/2 H2(g) + 1/2 N2(g) + 2 C2*", "steps": [{"step": "MoCp(CO)2(NO)(g) → MoCp(CO)2(NO)*", "values": "as above"}, {"step": "MoCp(CO)2(NO)* → MoCp(CO)(NO)* + CO*", "values": "as above"}, {"step": "MoCp(CO)(NO)* → MoCp(CO)* + NO*", "values": "as above"}, {"step": "MoCp(CO)* → Mo(Cp)* + CO*", "values": "as above"}, {"step": "Mo(Cp)* → Mo(cyclo[CCHCHCHCH])* + H*", "values": "as above"}, {"step": "Mo(cyclo[CCHCHCHCH])* → Mo* + cyclo[CCHCHCHCH]*", "values": "as above"}, {"step": "cyclo[CCHCHCHCH]* → CHCHCHCHC*", "values": "as above"}, {"step": "CHCHCHCHC* → CHCHC* + C2H2*", "values": "as above"}, {"step": "CHCHC* → CHC* + CH*", "values": "as above"}, {"step": "C2H2* → CHC* + H*", "values": "as above"}, {"step": "CHC* → C2* + H*", "times": "2", "values": "as above"}, {"step": "NO* → N* + O*", "values": "as above"}, {"step": "CH* → C* + H*", "values": "as above"}, {"step": "C* + O* → CO*", "values": "as above"}, {"step": "CO* → CO(g)", "times": "3", "values": "as above"}, {"step": "2 H* → H2*", "times": "5/2", "values": "as above"}, {"step": "H2* → H2(g)", "times": "5/2", "values": "as above"}, {"step": "2 N* → N2*", "times": "1/2", "rev-vdW-DF2": [1.49, 1.7, -5.1, -2.0, 0.3], "r²SCAN+rVV10": [1.68, 1.91, -7.3, -3.8, -1.3], "optB88-vdW": [1.53, 1.74, -5.5, -2.3, 0.0], "RPBE": [1.61, 1.84, -6.6, -3.2, -0.8], "bonds_at_the_saddle": "N–N 1.72 Å", "log10_prefactor": 13.0}, {"step": "N2* → N2(g)", "times": "1/2", "rev-vdW-DF2": [1.91, 1.91, -3.3, 0.2, 2.6], "r²SCAN+rVV10": [2.03, 2.03, -4.6, -0.9, 1.7], "optB88-vdW": [1.79, 1.79, -2.1, 1.2, 3.5], "RPBE": [0.99, 0.99, 6.4, 8.2, 9.5], "log10_prefactor": 17.0}, {"step": "Mo* → Mo(s)", "values": "as above"}]}, "by_thermodynamics": {"about": "Each reactant's most favourable overall reaction by itself or with the film, whatever its rate, among the calculated solids and this network's gases, by rev-vdW-DF2's free energy at 300 °C.", "MoCp(CO)2(NO)": {"reaction": "33/2 Mo(s) + MoCp(CO)2(NO)(g) → 7 Mo2C(s) + Mo2N(s) + 3/2 MoO2(s) + 5/2 H2(g)", "electronic energy, and free energy at 200, 300 and 400 °C with each gas at 1 bar, in eV": {"rev-vdW-DF2": [-10.91, -11.78, -11.79, -11.84], "r²SCAN+rVV10": [-10.81, -11.68, -11.7, -11.74], "optB88-vdW": [-10.86, -11.73, -11.75, -11.79], "RPBE": [-6.62, -7.49, -7.5, -7.54]}, "agreement": "The functionals agree on the sign at 300 °C, where they differ by up to 4.29 eV, or 40% of its mean size."}, "HCOOH": {"reaction": "3 Mo(s) + HCOOH(g) → Mo2C(s) + MoO2(s) + H2(g)", "electronic energy, and free energy at 200, 300 and 400 °C with each gas at 1 bar, in eV": {"rev-vdW-DF2": [-2.92, -2.76, -2.68, -2.61], "r²SCAN+rVV10": [-3.05, -2.89, -2.81, -2.74], "optB88-vdW": [-3.18, -3.03, -2.95, -2.87], "RPBE": [-1.71, -1.56, -1.48, -1.4]}, "agreement": "The functionals agree on the sign at 300 °C, where they differ by up to 1.47 eV, or 59% of its mean size."}}, "decomposition_in_the_gas": {"method": "Single points in Gaussian bases in our DFT code, on PBE0-D3(BJ) structures, for the single steps that a search with the learned potential OrbMol-v2 found likeliest. Saddles have transition-state theory's rates, and bonds that break without one a ceiling, from rejoining at every collision. The rates are for 10 Pa of the vapour in 100 Pa of N2, and are forward ones alone, so less is lost where the products rejoin. Surfaces, chains and routes of several steps aren't counted, and can be far faster. Against 5 measured rates of silanes' and aluminium alkyls' eliminations at high pressure, the rates were off by a mean factor of 18.1 in ωB97M-V, 19.8 in PBE0-D3(BJ) and 86.0 in r²SCAN-D4. As free-energy barriers, in ωB97M-V, 8 differences between them of over 0.2 eV (0.68 on average) were 29% off, and 100% had the right sign. So ωB97M-V missed our pass mark (tenfold, with differences under 50% off and 85% right in sign). No transition metal's rate was checked, nor the slowing at low pressure. These rates aren't in the simulation.", "MoCp(CO)2(NO)": {"fastest_at_400_°C": "MoCp(CO)2(NO) → MoCp(CO)(NO) + CO", "log10 of a ceiling on the calculated channels' forward rate per second at 200, 300 and 400 °C": {"ωB97M-V": [-3.8, 0.0, 2.7], "PBE0-D3(BJ)": [-7.1, -2.7, 0.4], "r²SCAN-D4": [-8.1, -3.5, -0.3], "ωB97M(2)": [-5.1, -1.0, 1.8], "CCSD(T)": [-4.5, -0.5, 2.2]}}, "HCOOH": {"fastest_at_400_°C": "HCOOH → H2O + CO", "log10 of the calculated channels' forward rate per second at 200, 300 and 400 °C": {"ωB97M-V": [-18.4, -13.1, -9.4], "PBE0-D3(BJ)": [-18.0, -12.8, -9.1], "r²SCAN-D4": [-16.7, -11.7, -8.2], "ωB97M(2)": [-18.3, -13.0, -9.3], "CCSD(T)": [-18.4, -13.1, -9.3]}}}}, "simulated_growth": {"about": "Simulated every 25 °C. Growth is the metal's atoms a nm² in the last cycle, and counts from 0.15. It's unlimited, as in chemical vapour deposition, if it's over 30 or if a dose of the precursor by itself still deposits over a quarter as much after 200 to 1,900 s of it, on the shared steps, which lack any traps or routes that this cycle's add. That deposit may then still be changing, by tenfold or more. What one reactant deposits otherwise is named at about that share, and etching is a net loss of the metal. Such rates assume an endless supply of gas. Self-limited growth needn't be saturated, since the cycle may clear the residues that stop a reactant by itself. A window is where growth is self-limited, the metal's share of the deposit is within 9 at.% of the film's, the precursor doesn't go on depositing with its residues, and no foreign solid is named. One is named only if it's favoured at the end of every dose (in unlimited growth, of the precursor's), among the elements and the incomplete set of compounds, nearly all binary, that were calculated. The face also has to hold over one atom a nm² of each of its foreign elements, even if only in whole ligands, so a solid may be favoured within a window too. Of several, the one that gains most for each of its atoms is named, though another may be more stable. All four functionals put every checked deposition from a halide, a carbonyl or RuO4 too far uphill, by about half of its enthalpy's mean size, so a lack of growth, or etching, may be false even where they agree.", "doubt": "In the model all sites are alike, and each fragment and top has the best place that was found, so on this face every site can act as the step's edge, and the terraces have no paths of their own. The precursor's carbon has no sink in the model's main runs, so any that stays shuts the face, and limits the growth by assumption. A lack of deposition by the precursor alone, or a window's upper end, is therefore no sign that it's stable. In the other limit, if its carbon can also become graphite with no barrier, which may be too easy, the precursor alone first goes on depositing at 525 °C in rev-vdW-DF2. Only bare C atoms and chains become graphite, so any other fragments can jam the face, and delay that by over 100 K. Near or below the simulated amounts of C*, DFT's layers rebuild the face or react, so their saturation is unsure, and a real face may go on reacting.", "rev-vdW-DF2": {"outcomes": {"50 to 375 °C": "no growth of Mo, with solid C favoured", "400 °C": "self-limited growth, with solid C favoured", "425 to 650 °C": "self-limited growth"}, "°C": [100, 150, 200, 250, 300, 350, 400], "Mo in a cycle": [0, 0, 0, 0, 0, 0.027, 0.24], "Mo from the precursor alone, with no sink for its carbon": [0.0052, 0, 0, 0.0078, 0.018, 0, 0], "Mo from the precursor alone, if its residues can form solids, and its carbon graphite, with no barrier": [0.0062, 0.0081, 0.023, 0, 0, 0, 0], "C left in broken ligands by its first dose": [5.2, 10, 9.6, 9.4, 9.2, 10, 12], "at_375_°C_where_the_cycles_give_no_growth": {"left_on_each_nm2": {"O*": 10, "C2*": 6.5, "C*": 1.1}, "most_limiting_step": "C* + O* → CO*, in the dose and purge of HCOOH. Its barrier on the bare face is 1.90 eV. Made ten times faster both ways, it raises the growth a few cycles later from 0.076 to 0.6, the most of 34 tried that pile up no residue. Over the last 20 of 200 more cycles the mean growth is 5 with that haste, and 0.076 without."}}, "r²SCAN+rVV10": {"outcomes": {"50 to 400 °C": "no growth of Mo, with solid C favoured", "425 to 650 °C": "self-limited growth"}, "°C": [100, 150, 200, 250, 300, 350, 400], "Mo in a cycle": [0, 0, 0, 0, 0, 0.012, 0.13], "Mo from the precursor alone, with no sink for its carbon": [0, 0.021, 0, 0, 0, 0.018, 0], "Mo from the precursor alone, if its residues can form solids, and its carbon graphite, with no barrier": [0, 0.028, 0.01, 0.026, 0.014, 0.011, 0.016], "C left in broken ligands by its first dose": [5.7, 7.0, 10, 9.6, 9.5, 9.8, 10], "at_400_°C_where_the_cycles_give_no_growth": {"left_on_each_nm2": {"O*": 13, "C2*": 6.8, "C*": 0.45}, "most_limiting_step": "CCO* → CO* + C*, in the dose and purge of HCOOH. Its barrier on the bare face is 0.98 eV. Made ten times faster both ways, it raises the growth a few cycles later from 0.13 to 6.1, the most of 29 tried that pile up no residue. Over the last 20 of 200 more cycles the mean growth is 6.1 with that haste, and 0.13 without."}}, "optB88-vdW": {"outcomes": {"50 to 350 °C": "no growth of Mo, with solid C favoured", "375 °C": "self-limited growth, with solid C favoured", "400 to 650 °C": "self-limited growth"}, "°C": [100, 150, 200, 250, 300, 350, 400], "Mo in a cycle": [0, 0, 0, 0, 0, 0.091, 5.1], "Mo from the precursor alone, with no sink for its carbon": [0.013, 0, 0, 0.0066, 0.013, 0, 0], "Mo from the precursor alone, if its residues can form solids, and its carbon graphite, with no barrier": [0.015, 0, 0, 0.021, 0.0089, 0.035, 0.03], "C left in broken ligands by its first dose": [5.7, 10, 9.4, 9.4, 8.9, 9.7, 11], "at_350_°C_where_the_cycles_give_no_growth": {"left_on_each_nm2": {"O*": 12, "C2*": 6.4, "C*": 0.87}, "most_limiting_step": "HCOOH* → COOH* + H*, in the dose and purge of HCOOH. Its barrier on the bare face is 0.37 eV. Made ten times faster both ways, it raises the growth a few cycles later from 0.091 to 5.3, the most of 37 tried that pile up no residue. Over the last 20 of 200 more cycles the mean growth is 5.3 with that haste, and 0.091 without."}}, "RPBE": {"outcomes": {"50 to 425 °C": "no growth of Mo, with solid C favoured", "450 to 650 °C": "self-limited growth"}, "°C": [100, 150, 200, 250, 300, 350, 400], "Mo in a cycle": [0, 0, 0, 0, 0, 0, 0.0065], "Mo from the precursor alone, with no sink for its carbon": [0, 0, 0, 0, 0.016, 0, 0], "Mo from the precursor alone, if its residues can form solids, and its carbon graphite, with no barrier": [0, 0, 0, 0, 0.027, 0.025, 0.63], "C left in broken ligands by its first dose": [1.1, 2.2, 3.0, 3.6, 4.1, 6.4, 8.0], "at_400_°C_where_the_cycles_give_no_growth": {"left_on_each_nm2": {"C2*": 3.5, "C*": 3.2, "O*": 2.9}, "most_limiting_step": "None was confirmed. Making C* + O* → CO* ten times faster both ways raises the growth a few cycles later from 0.0063 to 0.042, the most of 25 tried that pile up no residue, but that gain fades. Over the last 20 of 200 more cycles the mean growth is 0.0074 with that haste, and 0.0053 without. No other step was followed so long."}}, "rev-vdW-DF2, if every adsorbate crowds every other": {"50 to 350 °C": "no growth of Mo, with solid C favoured", "375 to 425 °C": "no growth of Mo, with solid C favoured; the precursor by itself deposits more if its residues can form MoC", "450 to 650 °C": "unlimited growth, with solid C favoured; the precursor by itself deposits more if its residues can form MoC"}}, "one_simulated_cycle": {"about": "Cycle 100 of rev-vdW-DF2's simulation at 400 °C, on each nm². Only the largest amounts are given.", "doses": [{"dose": "MoCp(CO)2(NO)", "gases_given_off_less_taken_up": {"CO(g)": 0.82, "H2(g)": 0.54, "MoCp(CO)2(NO)(g)": -0.24, "HCN(g)": 0.12, "N2(g)": 0.053}, "left_after_its_purge": {"O*": 9.5, "C2*": 6.4, "C*": 1.1}}, {"dose": "HCOOH", "gases_given_off_less_taken_up": {"HCOOH(g)": -5.4, "H2(g)": 5.4, "CO2(g)": 4.5, "CO(g)": 1.6, "HCN(g)": 0.015}, "left_after_its_purge": {"O*": 9.6, "C2*": 5.8, "C*": 1.7}}]}, "simulated_window_up_to_400_°C": {"rev-vdW-DF2": "none", "r²SCAN+rVV10": "none", "optB88-vdW": "400 °C", "RPBE": "none", "agreement": "The functionals disagree on whether there is one.", "rev-vdW-DF2, if every adsorbate crowds every other": "none", "what the precursor's own deposition leaves of each window if its carbon can also become graphite with no barrier": {"optB88-vdW": "400 °C"}, "self-limited growth, without the window's other conditions": {"rev-vdW-DF2": "400 °C", "r²SCAN+rVV10": "none", "optB88-vdW": "375 to 400 °C", "RPBE": "none"}}}